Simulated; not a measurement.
{"formula": "AgGaSe2", "space_group": "I-42d", "property": "relaxed structure and ground state", "method": {"name": "MS2", "program": "VASP 6.6.1", "in_general": "The crystal is relaxed with density functional theory in VASP, a plane-wave PAW code, using MS2, a meta-GGA functional, with spin. DFT starts from a learned potential's guess (PET-MAD or PET-OMat) where that lies near the starting structure, and from the starting structure too where the guess goes far. A few collinear magnetic orders are tried wherever a moment survives, and the relaxation keeps the starting symmetry unless such an order lowers it. All this is at 0 K, for perfectly ordered crystals, without zero-point energy, spin–orbit coupling, a Hubbard U or long-range dispersion forces. VASP gives the energies, forces and stresses, and our own optimiser moves the atoms and the cell, with the stress corrected for the finite cutoff. In our tests, runs on one structure settled in states up to 0.17 eV per atom apart, and volumes were up to 8% too small."}, "values": {"volume_Å3_per_atom": 24.65, "density_g_per_cm3": 5.65, "formation_energy_eV_per_atom": -0.404, "band_gap_eV": 0.64, "least_direct_gap_eV": 0.64, "magnetic_order": "none"}, "structure": {"cell": {"a": 5.97, "c": 11.064}, "sites": [["Ag", "4a", 0, 0, 0], ["Ga", "4b", 0, 0, 0.5], ["Se", "8d", 0.2796, 0.25, 0.125]], "relaxed_in": "MS2", "starting_structure": "a measured one from the Crystallography Open Database", "before_relaxation": {"space_group": "I-42d", "cell": {"a": 5.973, "c": 10.88}, "sites": [["Ag", "4a", 0, 0, 0], ["Ga", "4b", 0, 0, 0.5], ["Se", "8d", 0.27, 0.25, 0.125]]}}, "measured": ["Measured at an unlisted temperature: a = 5.973 Å and c = 10.880 Å (Hahn et al., Zeitschrift für anorganische und allgemeine Chemie, 1953; COD 1509351). The relaxed volume is 1.6% larger. In the measured cell, the relaxed fractional coordinates put every atom within 0.06 Å of its measured place."], "notes_on_the_results": {"notes": ["Relaxed AgGaSe₂: space group I-42d, 8 atoms in the primitive cell, 24.65 Å³ per atom, 5.65 g/cm³", "Neighbours: Ag has 4 Se at 2.63 Å [AgSe₄ tetrahedron, angles 106 to 117°]. Ga has 4 Se at 2.42 Å [GaSe₄ tetrahedron]. Se has 2 Ga at 2.42 Å and 2 Ag at 2.63 Å.", "Formation energy: −0.404 eV per atom, from fcc Ag (space group Fm-3m), α-Ga (space group Cmce) and trigonal Se (space group P3_121).", "Magnetism: no moments survive from a start with parallel spins.", "Band gap (MS2): 0.64 eV, direct, at Γ."]}, "run_times": {"this_calculation": ["VASP, MS2 single point, 3 runs (8 atoms): from 4.9 min (3×3×3 k-mesh, spin-polarised, light settings) to 5.5 min (128 k-points) on 4 vCPUs, summing to 16 min.", "The learned potential PET-OMat, finite-difference Hessian to precondition DFT's relaxation (8 atoms): 11 s on 4 vCPUs (AMD EPYC).", "VASP, MS2 relaxation (8 atoms, 75 k-points, 3 steps): 4.8 min on 16 vCPUs (AMD EPYC).", "VASP, MS2 single point with band energies (8 atoms, 5×5×5 k-mesh, bands at 73 k-points): 4.8 min on 16 vCPUs (Intel Xeon).", "Together these used 3.6 vCPU-hours."]}}